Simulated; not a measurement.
{"formula": "Li5MoBr8", "space_group": "Cmmm", "property": "magnetic ground state among collinear orders", "method": {"name": "r²SCAN+U (U = 2.7 eV on Mo)", "program": "dft", "known_error": "On oxides and halides with a U in our tests, it told rightly whether a magnet has a net moment or is an antiferromagnet in 158 of 184, missed measured ordered moments by 0.3 μB on average, and gave an order to 10 of 11 that really have none. Its competing phases and elements may have used any of our builds. Put on one zero, their energies agreed within 0.13 meV per atom in nine of ten, but about one magnetic run in fifty ended in another state."}, "notes": ["The moments are spins alone, and a site's is that within a sphere whose radius is about 0.4 of its atom's shortest bond. That holds only a third to three quarters of a 4d or 5d ion's spin.", "The gap in r²SCAN+U may be too narrow, but a U on Mo or W can also open a gap in a crystal that is really a metal."], "caution": "Some of these results are doubtful; see the notes after them.", "structure": {"cell": {"a": 7.788, "b": 10.944, "c": 7.785}, "sites": [["Li", "2a", 0, 0, 0], ["Li", "8m", 0.25, 0.25, 0.2311], ["Mo", "2d", 0, 0, 0.5], ["Br", "4i", 0, 0.2483, 0], ["Br", "4j", 0, 0.2406, 0.5], ["Br", "8o", 0.2382, 0, 0.2603]], "relaxed_in": "r²SCAN+U (U = 2.7 eV on Mo)", "starting_structure": "a calculated one, made by putting other elements into a structure from the Materials Project or the Crystallography Open Database and relaxing it with the learned potential PET-OMat"}, "values": {"magnetic_order": "antiferromagnetic", "kind_of_order_is_decided_in_this_method": false, "net_moment_μB_per_formula_unit": 0.0, "site_moments_μB": {"Mo": [2.34, -2.34]}, "list_of_orders": [{"order": "the ground state's order (spins opposed in half of the Mo–Mo pairs at 6.72 Å and all at 7.78 Å)", "energy_meV_per_magnetic_atom": -0.5}, {"order": "spins opposed in none of the Mo–Mo pairs at 6.72 Å and all at 7.78 Å", "energy_meV_per_magnetic_atom": -0.2}, {"order": "spins opposed in half of the Mo–Mo pairs at 6.72 Å and none at 7.78 Å", "energy_meV_per_magnetic_atom": -0.2}, {"order": "spins opposed in all of the Mo–Mo pairs at 6.72 Å and all at 7.78 Å", "energy_meV_per_magnetic_atom": -0.1}, {"order": "parallel spins", "energy_meV_per_magnetic_atom": 0}]}, "ground_state": {"method": "r²SCAN+U", "program": "dft", "energy_above_hull_meV_per_atom": 0}, "notes_on_the_results": {"notes": ["By their coarse meshes of k-points, the list's energies can be several meV off.", "The lowest orders that were compared lie within 1 meV per magnetic atom of each other, so in this method the crystal would order only below about 10 K, if at all, unless other pairs of spins couple more strongly.", "The magnetic order is undecided, since the lowest states are too close to rank with confidence. One of them has a net moment of 3.0 μB per formula unit, and the values are for another. Spins are opposed in half of the Mo–Mo pairs at 6.72 Å and in all at 7.79 Å. The spins form alternating (111) layers, 4.9 Å apart. With its spins parallel, the net moment is 3.00 μB per formula unit, which counts the spin outside the spheres too.", "This is the lowest state found from seven collinear starts. The list's distances and energies, per Mo, are from rougher runs with fewer k-points, on the structure relaxed from parallel spins. With the full k-points, and relaxed only where that promised a gain, this state lies 0.5 meV per Mo below parallel spins. Relaxing this order promised next to no gain, so its structure is the one to which the parallel start relaxed. The gap depends on the order: in r²SCAN+U and on the same k-points, another state, with a net moment of 3.0 μB per formula unit, has a gap that is 0.28 eV narrower. The list leaves out further states, from +0.2 up."]}}